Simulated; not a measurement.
{"formula": "Ag2MgF4", "space_group": "Cmmm", "property": "large polarons", "method": {"name": "r²SCAN, by Fröhlich's model and Feynman's solution of it, from the band masses, the Born charges and the vibrations at Γ", "program": "dft", "known_error": "In our tests on six simple semiconductors and halides, the electrons' coupling lay within 20% of the value that follows from measurements in five (listed by Devreese, arXiv:cond-mat/0004497) and was half of it in CuCl (whose measured phonon we took from memory), and holes, edges of d or f bands and compounds of Pb, Bi or Po weren't tested."}, "notes": ["Masses are in electron masses, at the polar phonons' energy from each band edge, and α is the Fröhlich coupling. The model leaves out short-range forces, which can trap a carrier whatever its α.", "Here k is in the reciprocal vectors of the cell that is given.", "The remaining notes are on the crystal's structure and ground state.", "r²SCAN puts Cu's and Ag's filled d levels too high, so such a compound's gap is typically 1 to 2 eV too narrow, and can close."], "caution": "Some of these results are doubtful; see the notes after them.", "structure": {"cell": {"a": 7.576, "b": 9.608, "c": 3.04}, "sites": [["Ag", "4e", 0.25, 0.25, 0], ["Mg", "2c", 0.5, 0, 0.5], ["F", "4g", 0.3277, 0, 0], ["F", "4j", 0, 0.2948, 0.5]], "relaxed_in": "r²SCAN", "starting_structure": "a calculated one, made by putting other elements into a structure from the Materials Project or the Crystallography Open Database and relaxing it with the learned potential PET-OMat"}, "values": {"electron_frohlich_coupling": 3.4, "electron_polaron_binding_meV": 133, "electron_polaron_mass_m_e": 1.1, "hole_frohlich_coupling": 7.04, "hole_polaron_binding_meV": null, "hole_polaron_mass_m_e": null, "mean_longitudinal_polar_phonon_meV": 37}, "ground_state": {"method": "r²SCAN", "program": "dft", "energy_above_hull_meV_per_atom": 67, "magnetic_order": "none"}, "notes_on_the_results": {"notes": ["ε∞ is 2.55 and ε₀ is 6.36, and 1/ε∞ − 1/ε₀, as a mean over directions, is 0.233. The longitudinal polar modes that screen most lie between 13 and 63 meV. One mean stands for them only roughly.", "Electrons, at Γ: the conductivity mass is 0.53, and α uses ⟨√m⟩² = 0.54. Summed over the polar modes, α is 3.40, and with a mean phonon of 37 meV the length √(ħ/2mω) is 13.8 Å. The polaron is bound by 133 meV, and its mass is 1.1.", "Holes, at the zone-boundary point k = (0, 0, 0.5): the conductivity mass is 1.7, and α uses ⟨√m⟩² = 2.3. Summed over the polar modes, α is 7.04, and with a mean phonon of 37 meV the length √(ħ/2mω) is 6.7 Å. The polaron is bound by 306 meV, and its mass is 240. With the band's anisotropy, the coupling is taken to add to the polaron's mass as α = 10.50 would in a round band. By direction and band, the masses run from about 0.76 to 25 or more, so one mass stands for them only roughly. The polaron's binding and mass count as no value, since so strongly coupled a carrier may well trap itself and hop, which a large polaron's model doesn't describe.", "The remaining notes are on the crystal's structure and ground state.", "Another structure of this formula, one from Alexandria in space group I4/mmm, lies 30 meV per atom below the crystal."]}, "run_times": {"this_property": ["r²SCAN DFPT Γ-point phonons, permittivity and Born charges with their ground state (7 atoms, 144 k-points, further k-points of its own for the field's response): 26 s on 16 vCPUs (AMD EPYC).", "r²SCAN single point with band energies, 2 runs (7 atoms, 72 k-points, bands at 56 k-points): 7 s each on 4 vCPUs (AMD EPYC).", "Together these used 7.9 vCPU-minutes."]}}